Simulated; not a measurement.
{"formula": "Mg2SiO4", "space_group": "Imma", "property": "effective masses", "method": {"name": "r²SCAN without spin–orbit coupling or phonons, as the bare bands' conductivity masses, averaged over each edge's carriers at 300 K", "program": "The DFT code and BoltzTraP2 26.3.1", "known_error": "In our tests against HSE06 with spin–orbit coupling, r²SCAN's mean masses were 8% off for the electrons of 12 semiconductors and 13% off for the holes of nine, which were mostly too light."}, "notes": ["A carrier's mass is the harmonic mean over directions.", "The distance to the next band is the least at one k-point, among the states within 0.1 eV of the edge.", "Values are capped at 50 mₑ. A heavier mass is only rough, and the interpolation's noise can make it far too light.", "Coordinates of k are in the reciprocal axes of the conventional cell.", "The remaining notes are on the crystal's structure and ground state.", "The measured crystal that matches it was made under high pressure, and may be only metastable at normal pressure.", "A real form can lie above another if it is made at high pressure or temperature. DFT can also misrank two forms, as r²SCAN puts rutile above anatase, and hcp Co above bcc.", "The gap in r²SCAN is typically 20 to 30% too narrow, by our tests."], "structure": {"cell": {"a": 5.701, "b": 11.438, "c": 8.249}, "sites": [["Mg", "4a", 0, 0, 0], ["Mg", "4e", 0, 0.25, 0.029], ["Mg", "8g", 0.25, 0.6276, 0.25], ["Si", "8h", 0, 0.1198, 0.3831], ["O", "4e", 0, 0.25, 0.2829], ["O", "4e", 0, 0.25, 0.7826], ["O", "8h", 0, 0.0098, 0.2553], ["O", "16j", 0.239, 0.1227, 0.4926]], "relaxed_in": "r²SCAN", "starting_structure": "a measured one from the Crystallography Open Database"}, "values": {"electron_mass_mₑ": 0.41, "electron_masses_by_direction_mₑ": {"along b": 0.39, "along c": 0.42, "along a": 0.43}, "electron_density_of_states_mass_mₑ": 0.41, "effective_density_of_conduction_states_at_300_K_per_cm3": 6.5e+18, "conduction_bottom_at": "Γ", "distance_to_the_next_conduction_band_eV": 2.34, "hole_mass_mₑ": 2.6, "hole_masses_by_direction_mₑ": {"along a": 0.85, "along c": "over 50", "along b": "over 50"}, "hole_density_of_states_mass_mₑ": 9.7, "effective_density_of_valence_states_at_300_K_per_cm3": 7.5e+20, "valence_top_at": "zone-boundary point k = (0, 1, 0)", "distance_to_the_next_valence_band_eV": 0.07}, "ground_state": {"method": "r²SCAN", "program": "dft", "energy_above_hull_meV_per_atom": 38, "magnetic_order": "none"}, "notes_on_the_results": {"notes": ["The valence band comes within 0.02 eV of its top at Γ too.", "Holes, whose edge lies at the zone-boundary point k = (0, 1, 0): 0.85 mₑ along a, 470 along c and 500 along b, with a harmonic mean of 2.55. Their band comes within 0.02 eV of that edge at Γ, where the gap counts as direct. Their density-of-states mass, with all bands and valleys, is 9.67 mₑ. At the edge's own wavevector, the next band lies 0.22 eV lower. Among the states within 0.1 eV of the edge, that vertical distance falls to about 0.07 eV.", "The remaining notes are on the crystal's structure and ground state.", "The crystal lies 38 meV per atom above another structure of this formula, a measured one (COD 9014297) in space group Pnma."]}, "run_times": {"this_property": ["r²SCAN single point with band energies, 6 runs (28 atoms, 32 k-points): from 9 s (bands at 38 k-points) to 43 s (bands at 210 k-points) on 16 vCPUs, summing to 2.6 min.", "r²SCAN single point with band energies (28 atoms, 32 k-points, bands at 1 k-point): 13 s on 4 vCPUs (Intel Xeon).", "BoltzTraP2, band interpolation and Boltzmann transport (28 atoms, 4 bands, 494 irreducible k-points): 12 s on 4 vCPUs (AMD EPYC).", "Together these used 44 vCPU-minutes."]}}